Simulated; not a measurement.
{"formula": "Ba5AgSi2", "space_group": "I4/mcm", "property": "orbital make-up of the electronic states", "method": {"name": "r²SCAN, with Löwdin's projections of the states", "program": "our DFT code", "known_error": "In our tests on 61 crystals, our DFT code and VASP agreed within 0.05 eV on a centre and 1 point on a share nine times in ten, but another choice of orbitals often changes a share by 10 to 60% of itself, and typically moves a centre by 0.1 eV, or by 0.3 for an early metal's d and 0.7 for a metal's p."}, "notes": ["Our DFT code projects the states on free atoms' orbitals, made orthogonal by Löwdin's method, and our own script averages over energy, so counts and shares are approximate.", "A shell's centre is the mean energy of the middle 80% of its filled states, over all its element's atoms, and its marks are the means around their 10% and 90% points. Its count includes its share of the bonds, so a formally empty shell has one too.", "Energies are from the Fermi level, and states are counted down to −12 eV, or −17 for Ba 5p and Si 3p. A shell may have gaps between its marks, so its centre is a mean and needn't be a level. Weight in a distant band can pull a mark far out, and the centre too.", "Densities of states are of both spins, and are converged to about 5%, except beside narrow peaks and in dips. Those at the Fermi level are averaged over about 0.1 eV, so beside a steep edge they take in its tail.", "The rest of the states lies in shells that aren't named, such as most elements' outer s, or in no orbital, as between the atoms. Most metals' empty p shells aren't projected on, so their neighbours' counts and shares take in part of that weight.", "The empty d shell of Ba is projected on for the shares, and not for the counts.", "The d shell of Ba is wide enough to take in part of the neighbours' states, so its weight at the Fermi level can be too high.", "These states are calculated without spin–orbit coupling, which would split Ba 5p."], "caution": "The crystal's structure or ground state is in some doubt; see the notes after the results.", "structure": {"cell": {"a": 8.562, "c": 17.257}, "sites": [["Ba", "4c", 0, 0, 0], ["Ba", "16l", 0.1765, 0.6765, 0.1361], ["Ag", "4a", 0, 0, 0.25], ["Si", "8h", 0.3985, 0.8985, 0]], "relaxed_in": "r²SCAN", "starting_structure": "a calculated one from the Alexandria database"}, "values": {"filled_shells": {"Ba 5p": {"electrons_per_atom": 6.0, "centre_eV": -14.29, "lower_mark_eV": -14.7, "upper_mark_eV": -14.0}, "Ag 4d": {"electrons_per_atom": 9.9, "centre_eV": -4.61, "lower_mark_eV": -4.7, "upper_mark_eV": -4.6}, "Si 3p": {"electrons_per_atom": 4.0, "centre_eV": -1.52, "lower_mark_eV": -4.5, "upper_mark_eV": -0.4}}, "states_at_the_fermi_level_per_eV_per_atom": 0.66, "mean_states_per_eV_per_atom_in_ranges_from_the_fermi_level": {"−1.5 to 0 eV": 0.58, "−0.3 to 0 eV": 0.84, "0 to 0.3 eV": 0.6, "0 to 1.5 eV": 1.08}, "shares_at_the_fermi_level_percent": {"Ba 5d": 56, "Si 3p": 17, "the rest": 27}, "states_at_the_fermi_level_per_eV_per_atom_of_its_element": {"Ba 5d": 0.59, "Ag 4d": 0.011, "Si 3p": 0.44}}, "ground_state": {"method": "r²SCAN", "program": "our DFT code", "energy_above_hull_meV_per_atom": 51, "magnetic_order": "ferromagnetic", "kind_of_order_is_decided_in_this_method": false}, "notes_on_the_results": {"notes": ["Within 1.5 eV of the Fermi level the density of states, per eV and atom and averaged over about 0.1 eV, is highest (1.75) at +1.20 eV. Unaveraged, it is under 0.002, as in a gap or a very light band, from about −1.47 to −1.17 eV.", "The remaining notes are on the crystal's structure and ground state.", "The magnetic order is undecided, since the lowest states are too close to rank with confidence. DFT often gives a metal weak moments that the real one lacks, so this one's may not be real."]}, "run_times": {"this_property": ["Our DFT code, r²SCAN single point with density of states, 2 runs (16 atoms, 5×5×5 k-mesh, 9×9×9 k-mesh for the density of states, spin-polarised): 96 to 97 s each on 16 vCPUs (AMD EPYC).", "Of these, the runs added for the analysis of the shells (methods run: r²SCAN) used 26 vCPU-minutes.", "Of these, the runs added for the analysis of the Fermi level (methods run: r²SCAN) used 26 vCPU-minutes.", "A calculation may also rest on runs that weren't added for it."]}}